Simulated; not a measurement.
{"formula": "CoNbTe2", "space_group": "Cmce", "property": "relaxed structure and formation energy", "method": {"name": "r²SCAN+rVV10", "program": "dft", "known_error": "On layered crystals in our tests, it missed measured formation enthalpies by 0.08 eV per atom and volumes by 1.9% on average. Its competing phases and elements may have used any of our builds. Put on one zero, their energies agreed within 0.13 meV per atom in nine of ten, but about one magnetic run in fifty ended in another state."}, "notes": ["A learned potential took the relaxation's first steps, and DFT finished it. No distortion of lower symmetry was looked for, except any that an order of spins or orbitals brings, so the crystal may be unstable against one.", "The values with spin–orbit coupling rest on a further run, with no atom moved and the spins started along c. All the others leave it out.", "The hull is built from a list of measured and predicted phases of these elements, in the same method. Most of those were relaxed by a learned potential and then loosely by DFT, which in a few left the potential's cell as it was.", "In our tests the cohesive energies of 22 transition metals missed by 0.4 eV per atom on average, and a compound carries its elements' errors in proportion.", "The states at the Fermi level are averaged over about 0.1 eV.", "A label such as Te1 counts that element's sites, in the structure's order.", "The formation energy is relative to ferromagnetic fcc Co (lower in r²SCAN+rVV10 than its usual form), bcc Nb and trigonal Te.", "r²SCAN+rVV10 can give a metal moments that are too large, or that the real one lacks, and can choose the wrong order."], "values": {"formation_energy_eV_per_atom": -0.373, "energy_above_hull_meV_per_atom": 78, "cohesive_energy_eV_per_atom": 4.57, "band_gap_eV": 0.0, "states_at_fermi_level_per_eV_per_atom": 0.54, "unenhanced_sommerfeld_coefficient_mJ_per_K2_per_mol_of_atoms": 1.28, "density_g_per_cm3": 7.44, "volume_Å3_per_atom": 22.7, "magnetic_order": "antiferromagnetic", "kind_of_order_is_decided_in_this_method": true, "net_moment_μB_per_formula_unit": 0.0, "formation_energy_with_spin_orbit_eV_per_atom": -0.366, "band_gap_with_spin_orbit_eV": 0.0, "states_at_fermi_level_with_spin_orbit_per_eV_per_atom": 0.55, "dimensions_of_bonding": 2, "is_polar": false, "nearest_neighbours_Å": {"Co–Co": 2.51, "Co–Te": 2.54, "Co–Nb": 2.61}, "neighbours": {"Co": "1 Co at 2.51 Å, 4 Te (1 at 2.54, 2 at 2.56 and 1 at 2.59 Å) and 4 Nb (2 at 2.61 and 2 at 2.88 Å)", "Nb": "4 Co (2 at 2.61 and 2 at 2.88 Å), 6 Te (2 at 2.81, 2 at 2.84 and 2 at 3.21 Å) and 3 Nb (2 at 3.21 and 1 at 3.28 Å) [NbTe₆ octahedron, uneven bonds, angles 77 to 109°]", "Te1": "2 Co at 2.56 Å (108° apart) and 2 Nb at 2.84 Å", "Te2": "2 Co at 2.54 and 2.59 Å and 4 Nb (2 at 2.81 and 2 at 3.21 Å)"}, "lowest_mixture_of_other_formulas": [{"formula": "NbTe2", "space_group": "C2/m", "share_of_atoms": 0.75, "formation_energy_eV_per_atom": -0.547, "structure_is_from": "the Materials Project"}, {"formula": "Co", "share_of_atoms": 0.25}], "energy_above_that_mixture_meV_per_atom": 37}, "measured": ["Measured at 298 K, in space group P2_1/c: a = 8.161 Å, b = 6.298 Å, c = 7.852 Å and β = 117.49° (Li et al., Inorganic Chemistry, 1993; COD 4345767). The relaxed volume is 1.4% larger. The relaxed crystal is more symmetric than the measured one: its cell's shape differs by strains of up to 1.5%, and its atoms are displaced by up to 0.16 Å.", "Measured: volume 22.05 Å³/atom (diffraction)."], "structure": {"cell": {"a": 7.863, "b": 14.681, "c": 6.292}, "sites": [["Co", "8f", 0, 0.0576, 0.1473], ["Nb", "8d", 0.2916, 0, 0], ["Te", "8e", 0.25, 0.1598, 0.25], ["Te", "8f", 0, 0.1106, 0.7544]], "relaxed_in": "r²SCAN+rVV10", "before_relaxation": {"source": "a calculated one from the Materials Project", "space_group": "Cmce", "cell": {"a": 7.795, "b": 15.347, "c": 6.375}, "sites": [["Co", "8f", 0, 0.0555, 0.1441], ["Nb", "8d", 0.2935, 0, 0], ["Te", "8e", 0.25, 0.1533, 0.25], ["Te", "8f", 0, 0.1081, 0.756]]}}, "notes_on_the_results": {"notes": ["Through its 4 Te, Co shares faces with 2 Nb, edges with 1 Co and 2 Nb, and corners with 2 Co (Co–Te–Co 108°) and 2 Nb. Through its 6 Te, Nb shares faces with 2 Co and 2 Nb, edges with 2 Co and 2 Nb, and corners with 2 Co and 4 Nb (Nb–Te–Nb 114°).", "The strongest bonds, judged by their lengths, form layers, and the shortest contact between those is Te–Te at 3.90 Å.", "The crystal lies 78 meV per atom above another structure of this formula, one built by analogy with a form of CoTaTe₂, in space group P3m1. That structure has a formation energy of −0.451 eV per atom and 23.7 Å³ per atom, and is listed with 4 atoms in its primitive cell. On its own mesh of k-points, that structure's gap is 0.6 eV in r²SCAN+rVV10 (a full calculation, which looks between those k-points, may find it up to 1 eV narrower, or closed)."]}, "run_times": {"relaxation_and_ground_state": ["The learned potential PET-OMat, first guess at the structure, which DFT may not use (16 atoms): 9 s on 4 vCPUs (AMD EPYC).", "r²SCAN+rVV10 single point (16 atoms, 24 k-points, spin-polarised): 26 s on 4 vCPUs (AMD EPYC).", "r²SCAN+rVV10 single point, 15 runs (light settings): from 11 s (16 atoms, 120 k-points) to 71 s (32 atoms, 64 k-points, spin-polarised) on 16 vCPUs (AMD EPYC), summing to 7.6 min.", "r²SCAN+rVV10 relaxation, 7 runs (spin-polarised): from 46 s (16 atoms, 90 k-points, 8 steps) to 7.3 min (32 atoms, 72 k-points, 14 steps) on 16 vCPUs (AMD EPYC), summing to 14 min.", "r²SCAN+rVV10 single point, 5 runs (spin-polarised, light settings): from 55 s (16 atoms, 120 k-points) to 2.4 min (32 atoms, 64 k-points) on 16 vCPUs (AMD EPYC), summing to 8.8 min.", "r²SCAN+rVV10 single point with band energies (16 atoms, 280 k-points, bands at 179 k-points, spin-polarised): 84 s on 16 vCPUs (AMD EPYC).", "r²SCAN+rVV10 single point with density of states (16 atoms, 48 k-points, 384-point k-mesh for the density of states, spin-polarised): 33 s on 16 vCPUs (AMD EPYC).", "r²SCAN+rVV10+SOC single point with density of states (16 atoms, 48 k-points, 384-point k-mesh for the density of states): 8.9 min on 16 vCPUs (AMD EPYC).", "Together these used 11 vCPU-hours."]}}